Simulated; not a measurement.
{"formula": "MnPdO4", "space_group": "P2_1/c", "property": "relaxed structure and formation energy", "method": {"name": "r²SCAN+U (U = 1.7 eV on Mn)", "program": "dft", "known_error": "On oxides and halides with a U in our tests, it missed measured formation enthalpies by 0.03 eV per atom and volumes by 1% on average. Its competing phases and elements may have used any of our builds. Put on one zero, their energies agreed within 0.13 meV per atom in nine of ten, but about one magnetic run in fifty ended in another state."}, "notes": ["A learned potential took the relaxation's first steps, and DFT finished it. No distortion of lower symmetry was looked for, except any that an order of spins or orbitals brings, so the crystal may be unstable against one.", "The hull is built from a list of measured and predicted phases of these elements, in the same method. Most of those were relaxed by a learned potential and then loosely by DFT, which in a few left the potential's cell as it was.", "The energies of the metals with a U, and of O₂, F₂ and Cl₂, each have a shift that is fitted to measured formation enthalpies.", "A label such as O1 counts that element's sites, in the structure's order.", "The formation energy is relative to Mn's fitted energy, fcc Pd (ferromagnetic in r²SCAN, unlike the real metal; the moments lower that metal by about 10 meV per Pd atom) and O₂'s fitted energy.", "Its gap is called direct or indirect in the zone of the magnetic cell, which is twice as large as the crystal's primitive cell and folds its bands.", "In our tests on oxides, the gap in r²SCAN with a U missed measured ones by 0.5 eV on average, and was about as often too wide as too narrow.", "r²SCAN+U can choose the wrong magnetic order, or give one to a crystal that really has none."], "caution": "Some of these results are doubtful; see the notes after them.", "structure": {"cell": {"a": 5.435, "b": 4.368, "c": 5.418, "beta": 113.27}, "sites": [["Mn", "2a", 0, 0, 0], ["Pd", "2d", 0.5, 0, 0.5], ["O", "4e", 0.1565, 0.2294, 0.3219], ["O", "4e", 0.3194, 0.7216, 0.6586]], "relaxed_in": "r²SCAN+U (U = 1.7 eV on Mn)", "before_relaxation": {"source": "a calculated one, made by putting other elements into a structure from the Materials Project or the Crystallography Open Database and relaxing it with the learned potential PET-OMat", "space_group": "P2_1/c", "cell": {"a": 5.461, "b": 4.513, "c": 5.451, "beta": 112.14}, "sites": [["Mn", "2a", 0, 0, 0], ["Pd", "2d", 0.5, 0, 0.5], ["O", "4e", 0.1512, 0.2117, 0.3302], ["O", "4e", 0.3312, 0.7011, 0.6504]]}}, "values": {"formation_energy_eV_per_atom": -1.169, "energy_above_hull_meV_per_atom": 22, "band_gap_eV": 0.49, "gap_is_direct": false, "least_direct_gap_eV": 0.51, "density_g_per_cm3": 6.33, "volume_Å3_per_atom": 9.85, "magnetic_order": "antiferromagnetic", "kind_of_order_is_decided_in_this_method": true, "net_moment_μB_per_formula_unit": 0.0, "dimensions_of_bonding": 3, "is_polar": false, "nearest_neighbours_Å": {"Mn–O": 1.87, "Pd–O": 1.96}, "neighbours": {"Mn": "6 O (2 at 1.87, 2 at 1.90 and 2 at 1.92 Å) [MnO₆ octahedron, angles 82 to 98°]", "Pd": "6 O (2 at 1.96, 2 at 1.97 and 2 at 2.00 Å) [PdO₆ octahedron, angles 77 to 103°]", "O1": "2 Mn at 1.90 and 1.92 Å and 1 Pd at 2.00 Å", "O2": "1 Mn at 1.87 Å and 2 Pd at 1.96 and 1.97 Å"}, "shortest_distances_of_other_pairs_Å": {"Mn–Pd": 2.98, "Mn–Mn": 3.48, "Pd–Pd": 3.48}, "lowest_mixture_of_other_formulas": [{"formula": "MnO2", "space_group": "P4_2/mnm", "share_of_atoms": 0.5, "formation_energy_eV_per_atom": -1.836, "structure_is_from": "the Materials Project"}, {"formula": "PdO2", "space_group": "Pnnm", "share_of_atoms": 0.5, "formation_energy_eV_per_atom": -0.547, "structure_is_by_analogy": true}], "energy_above_that_mixture_meV_per_atom": 22}, "notes_on_the_results": {"notes": ["Through its 6 O, Mn shares edges with 2 Pd, and corners with 4 Mn (Mn–O–Mn 131°) and 4 Pd. Through its 6 O, Pd shares edges with 2 Mn, and corners with 4 Mn and 4 Pd (Pd–O–Pd 124°).", "Another structure of this formula, one from Alexandria in space group C2/m, lies 35 meV per atom above the crystal.", "Occupations of the d shells' natural orbitals, out of 1 for each spin, with U = 1.7 eV on Mn: Mn, majority 0.99 × 2, 0.98, 0.49, 0.47 and minority 0.32, 0.31, 0.16, 0.15, 0.08.", "The electrons with a U may settle in several states, and this is the lowest that a search found in this cell."]}, "run_times": {"relaxation_and_ground_state": ["r²SCAN+U single point, 30 runs: from 6 s (12 atoms, 90 k-points, light settings) to 44 s (24 atoms, 75 k-points, spin-polarised, light settings) on 4 vCPUs, summing to 8.7 min.", "r²SCAN+U single point, 4 runs (24 atoms, spin-polarised): from 10 s (80 k-points, light settings) to 27 s (192 k-points) on 16 vCPUs (AMD EPYC), summing to 67 s.", "r²SCAN+U single point (24 atoms, 192 k-points, spin-polarised): 4 s on one H100 GPU.", "r²SCAN+U search for the lowest filling of the orbitals, 2 runs (spin-polarised, light settings): 22 s (24 atoms, 3×3×3 k-mesh) and 25 s (12 atoms, 24 k-points) on 4 vCPUs.", "r²SCAN+U relaxation, 3 runs (spin-polarised): from 24 s (24 atoms, 90 k-points, 5 steps) to 32 s (24 atoms, 105 k-points, 5 steps) on 16 vCPUs (AMD EPYC), summing to 82 s.", "r²SCAN+U single point with band energies (24 atoms, 192 k-points, bands at 302 k-points, spin-polarised): 48 s on 16 vCPUs (AMD EPYC).", "r²SCAN+U single point with band energies (24 atoms, 192 k-points, bands at 22 k-points, spin-polarised): 4 s on one H100 GPU.", "Together these used 90 vCPU-minutes and 7 s of an H100."]}}